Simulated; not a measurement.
{"material": "amorphous In₅₁Sn₃₂Ga₁₇ oxide", "family": "amorphous oxide semiconductors", "design": {"base": "In", "second": "Sn", "second_percent": 32, "third": "Ga", "third_percent": 17, "fourth": null, "fourth_percent": 0}, "nominal_atomic_percent": {"Ga": 6.39, "In": 19.17, "O": 62.41, "Sn": 12.03}, "method": "One cell of this glass, which learned potentials quenched from the melt and DFT then relaxed. One cell's values scatter about the glass's. Springs kept the hot anions from pairing. So fast a quench leaves more disorder than a real glass has, and the composition may really crystallise or unmix. VASP then calculated the cells in r²SCAN+rVV10 at one k-point, without spin. A cell counts as relaxed if no force is over 0.15 eV/Å. A learned potential proposes how the ions follow a strain or a field, and directions in which it slides are pinned. That can leave one cell's modulus a fifth too high. The moduli are Voigt's averages, an upper bound. Neighbours are counted within 1.32 times the cation's usual distance to its three nearest anions, and their means are over the cations. The mean bond length averages each kind of bond's median. The formation energy is from the elements' crystals and molecules, whose runs had their own cutoff and k-meshes, with no correction. The electrons' responses are plain r²SCAN's. ε∞ is from our DFT code, by perturbation theory on a 3×3×3 mesh, with the cells as VASP had relaxed them. The ions' part of κ is VASP's, with Born charges from a finite field at one k-point. The spectrum is VASP's, of independent electrons on a 3×3×3 mesh, with the empty bands raised by HSE06's shift. Tauc's line is fitted where α is 30,000 to 200,000 per cm, and no gap is given where it ends well below the cells' lowest transitions. The index is at 633 nm, from our DFT code's ε∞, with that spectrum's dispersion.", "check_against_measurements": {"summary": "Against measurements on dense films and bulk glasses of oxides and oxynitrides, this method's mean error, and its root-mean-square error in a change, were: density 1% low and 5% (45 cases); Young's modulus 18% low and 21% (29 cases); index 1% high and 3% (34 cases); dielectric constant κ 3% low and 37% (76 cases); Tauc gap 13% low and 23% (31 cases, and 1 with no value). Over amorphous materials of all sorts, they were 1% high and 2% for 50 bond lengths, and 1% high and 13% for 53 coordination numbers. No formation energy or thermal conductivity was compared. Those cases had ε∞ from VASP's finite field at one k-point, so the index and κ with our DFT code's ε∞ haven't been compared with measurements.", "properties": {"density": {"bar": "met", "least_change_taken_as_resolved": "12%"}, "Young's modulus": {"bar": "missed, with an error in a change of 21% (23% among films), against a bar of 11% and 64% for predicting no change", "least_change_taken_as_resolved": "26%"}, "refractive index": {"bar": "missed, with an error in a change of 4.1% among films, against a bar of 3.5% and 19% for predicting no change", "least_change_taken_as_resolved": "7%"}, "dielectric constant κ": {"bar": "missed, with an error in a change of 37% (45% among films), against a bar of 15% and 90% for predicting no change", "least_change_taken_as_resolved": "57%"}, "mean bond length": {"bar": "missed, with an error in a change of 2.7% among films, against a bar of 2% and 22% for predicting no change", "least_change_taken_as_resolved": "4%"}, "mean coordination number": {"bar": "missed, with an error in a change of 13% (15% among films), against a bar of 10% and 69% for predicting no change", "least_change_taken_as_resolved": "17%"}}}, "atoms_in_the_cell": {"Ga": 7, "In": 19, "O": 63, "Sn": 12}, "density_g_per_cm3": 6.526, "youngs_modulus_gpa": 113.009, "mean_coordination": 5.553, "mean_bond_length_angstrom": 2.09, "formation_energy_ev_per_atom": -1.828, "static_dielectric_constant": 15.196, "refractive_index": 2.118, "bulk_modulus_gpa": 117.697, "shear_modulus_gpa": 42.168, "electronic_dielectric_constant": 4.263, "hse06_gap_between_levels_at_gamma_ev": 2.419, "failures": [], "structure_from_the_learned_potential": {"cubic_cell_side_angstrom": 10.92, "positions_angstrom": {"Ga": [[0.212, 3.031, 8.756], [9.641, 9.849, 1.282], [6.371, 0.534, 4.333], [9.566, 0.651, 9.516], [7.861, 4.217, 6.251], [9.73, 6.326, 4.245], [4.631, 4.301, 5.177]], "In": [[9.645, 6.603, 1.288], [2.899, 0.864, 8.396], [1.476, 8.513, 2.776], [2.383, 6.501, 5.726], [8.567, 5.336, 9.033], [4.845, 2.784, 2.057], [3.737, 7.516, 10.17], [6.138, 9.876, 7.993], [9.644, 8.602, 8.076], [6.335, 2.229, 8.47], [9.266, 9.356, 4.6], [7.631, 4.106, 3.198], [0.061, 3.859, 5.83], [0.035, 0.933, 3.656], [0.869, 6.282, 8.614], [6.603, 6.858, 5.765], [2.175, 5.192, 0.287], [1.783, 4.549, 3.196], [7.419, 1.234, 1.241]], "O": [[4.984, 0.66, 8.303], [2.535, 6.635, 2.001], [10.464, 9.893, 9.553], [1.888, 0.725, 10.411], [0.559, 9.711, 4.472], [7.749, 10.837, 5.403], [7.733, 8.787, 8.796], [8.659, 8.361, 0.756], [2.896, 8.515, 5.615], [3.462, 9.103, 2.993], [2.933, 5.843, 9.101], [4.266, 5.631, 6.535], [5.829, 8.753, 6.263], [9.298, 10.623, 2.95], [0.383, 4.957, 1.701], [2.121, 0.772, 3.329], [5.954, 9.961, 3.277], [4.28, 5.654, 0.357], [9.978, 4.113, 7.676], [3.982, 2.957, 6.425], [0.335, 2.036, 1.84], [2.155, 9.81, 8.348], [10.006, 10.024, 6.586], [7.46, 5.682, 7.244], [9.887, 6.875, 9.095], [10.466, 7.689, 2.938], [0.666, 7.772, 6.999], [9.146, 4.529, 4.958], [9.082, 5.016, 0.165], [6.915, 6.3, 10.237], [2.069, 2.757, 8.436], [10.466, 1.362, 7.956], [0.595, 9.763, 1.277], [7.437, 3.667, 9.452], [5.86, 4.758, 2.074], [4.263, 2.888, 3.969], [3.512, 5.408, 4.035], [6.627, 1.881, 3.128], [8.94, 0.297, 0.305], [3.248, 9.33, 0.248], [0.668, 4.511, 9.969], [5.366, 7.295, 4.08], [1.604, 5.001, 6.987], [0.607, 5.749, 4.611], [1.505, 7.575, 10.262], [8.687, 2.851, 1.952], [4.845, 3.696, 9.094], [6.024, 2.606, 0.386], [4.097, 0.86, 1.514], [8.685, 7.517, 5.301], [10.136, 2.338, 10.161], [6.396, 10.292, 0.461], [10.032, 1.9, 5.208], [2.09, 0.576, 6.349], [2.794, 3.392, 1.475], [5.282, 8.527, 9.371], [5.412, 7.894, 1.215], [7.905, 0.584, 8.419], [4.668, 0.283, 5.167], [1.542, 3.035, 4.625], [8.511, 5.941, 2.891], [7.446, 2.494, 6.619], [6.461, 4.661, 4.943]], "Sn": [[3.081, 1.643, 4.981], [5.982, 4.558, 10.629], [1.41, 9.616, 10.284], [10.187, 3.49, 0.816], [1.297, 9.62, 6.422], [6.898, 8.323, 10.623], [4.742, 9.855, 1.542], [4.587, 6.411, 2.403], [4.614, 9.142, 4.677], [3.362, 4.274, 7.879], [2.165, 1.395, 1.353], [8.95, 1.027, 6.648]]}}, "structure_relaxed_by_dft": {"cubic_cell_side_angstrom": 10.909, "positions_angstrom": {"Ga": [[0.203, 3.023, 8.74], [9.643, 9.83, 1.281], [6.37, 0.545, 4.345], [9.557, 0.636, 9.497], [7.844, 4.21, 6.245], [9.721, 6.33, 4.234], [4.623, 4.3, 5.172]], "In": [[9.644, 6.587, 1.271], [2.891, 0.863, 8.401], [1.48, 8.509, 2.783], [2.379, 6.497, 5.727], [8.557, 5.331, 9.026], [4.845, 2.783, 2.051], [3.745, 7.502, 10.159], [6.141, 9.865, 7.987], [9.634, 8.573, 8.055], [6.313, 2.217, 8.46], [9.26, 9.349, 4.585], [7.63, 4.115, 3.188], [0.052, 3.858, 5.818], [0.027, 0.949, 3.64], [0.86, 6.268, 8.608], [6.601, 6.858, 5.758], [2.163, 5.202, 0.291], [1.784, 4.531, 3.191], [7.439, 1.216, 1.282]], "O": [[4.97, 0.645, 8.314], [2.54, 6.639, 1.997], [10.46, 9.864, 9.538], [1.882, 0.723, 10.393], [0.562, 9.708, 4.461], [7.746, 10.812, 5.406], [7.74, 8.79, 8.796], [8.657, 8.342, 0.753], [2.885, 8.512, 5.597], [3.463, 9.101, 2.983], [2.925, 5.843, 9.083], [4.259, 5.624, 6.544], [5.817, 8.744, 6.26], [9.274, 10.628, 2.943], [0.372, 4.96, 1.706], [2.121, 0.773, 3.323], [5.958, 9.963, 3.268], [4.28, 5.639, 0.348], [9.955, 4.113, 7.663], [3.987, 2.944, 6.429], [0.342, 2.04, 1.827], [2.156, 9.784, 8.34], [10.002, 10.012, 6.578], [7.457, 5.69, 7.238], [9.878, 6.866, 9.117], [10.449, 7.702, 2.926], [0.666, 7.752, 6.991], [9.133, 4.53, 4.942], [9.028, 4.987, 0.183], [6.903, 6.296, 10.221], [2.064, 2.757, 8.436], [10.471, 1.354, 7.931], [0.614, 9.773, 1.282], [7.415, 3.668, 9.405], [5.855, 4.763, 2.075], [4.229, 2.893, 3.955], [3.5, 5.416, 4.035], [6.616, 1.901, 3.142], [8.94, 0.292, 0.305], [3.255, 9.318, 0.239], [0.656, 4.502, 9.971], [5.369, 7.296, 4.074], [1.592, 4.984, 6.978], [0.61, 5.749, 4.6], [1.488, 7.549, 10.285], [8.712, 2.833, 1.992], [4.816, 3.673, 9.112], [6.062, 2.604, 0.4], [4.1, 0.866, 1.495], [8.684, 7.516, 5.317], [10.101, 2.337, 10.142], [6.406, 10.278, 0.458], [10.014, 1.907, 5.197], [2.091, 0.575, 6.354], [2.789, 3.388, 1.458], [5.282, 8.513, 9.347], [5.412, 7.887, 1.212], [7.892, 0.587, 8.406], [4.656, 0.285, 5.163], [1.533, 3.024, 4.625], [8.489, 5.959, 2.877], [7.422, 2.478, 6.598], [6.452, 4.669, 4.933]], "Sn": [[3.073, 1.639, 4.982], [5.982, 4.547, 10.615], [1.416, 9.596, 10.275], [10.175, 3.482, 0.811], [1.288, 9.616, 6.416], [6.897, 8.315, 10.613], [4.746, 9.853, 1.533], [4.591, 6.41, 2.402], [4.61, 9.139, 4.667], [3.356, 4.266, 7.878], [2.166, 1.386, 1.347], [8.942, 1.024, 6.637]]}}, "run_times": ["r²SCAN response to a field in our DFT code, 4 runs (101 to 104 atoms): 29 to 36 s each on one H100."]}